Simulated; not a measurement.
{"material": "LaZn₅ on GaN(0001)", "family": "contacts to nitride semiconductors", "design": {"semiconductor": "GaN", "face": "(0001)", "contact": "LaZn5"}, "name": "LaZn₅ on GaN(0001)", "semiconductor": "GaN", "semiconductor_face": "(0001)", "contact": "LaZn5", "contact_structure": "relaxed from COD 2233312", "contact_space_group": "P6/mmm", "spin": "none, so any magnetic order is left out", "terminating_element": null, "segregated_element": null, "method": "Periodic cells of alternating semiconductor and contact, each with two interfaces and its own orientation of the contact, which takes the strain. The learned potential PET-MAD chose each cell's endings and arrangement. Our DFT code then relaxed all but the semiconductor's middle in r²SCAN (PAW, 480 eV). A barrier joins r²SCAN's Fermi level to the bulk's HSE06 band edges through the electrostatic potential in that middle, with spin–orbit coupling in the valence edge. It is the named face's, and the interface energy is the mean of that face's and the opposite one's. The interface energy is against the bulk semiconductor and the strained contact, whose strain energy is the learned potential's, at the chemical potentials given, which are in the middle of any range that is left free, and against the pure element for any added atoms. That with no reservoir has each cell at the potentials that favour it least, of those that the two crystals allow. A relaxation has settled once its forces are under 0.12 eV/Å and the next step promises under 0.03 eV, or once they are under 0.35 eV/Å and two steps have gained under 0.03 eV.", "check_against_measurements": {"summary": "This method failed its comparison with measurements on such contacts. Against published electron barriers of 13 contacts on GaN and AlN, it was 1.16 eV off (root mean square), though studies of n-type and p-type layers differ by more than that among themselves. Within one study, the difference between two contacts was 1.00 eV off, which is worse than the 0.42 eV of predicting none. AlGaN₂, BN, most compounds and interface energies are unchecked. That comparison came before the search was made to favour stoichiometric faces, and a rerun of most of its cases was still worse than predicting none. The calculated gaps of GaN and AlN are 3.15 and 5.61 eV, against a measured 3.43 (Liu et al., MRS Proceedings) and 6.02 (Physical Review B 82, 075208, 2010). So these values are this method's, and aren't known to be a real contact's.", "properties": {}}, "notes": ["with one cell, the barrier is that of the arrangement found, and another search could give a different one", "on this polar face the barrier is rough, as the potential's slope in the semiconductor's middle is followed in a straight line to the face", "every interface is clean and at 0 K; the search lets the outer 3 to 4 Å of each crystal mix, which for a reactive metal can take up most or all of the contact, as that may be only 11 Å thick", "the search is short and can miss the lowest arrangement, and the barriers have no image lowering or band bending", "the k-mesh is shifted to leave out the zone's centre, so states at a band's very edge aren't sampled; a negative barrier means that the Fermi level lies in the band, and its size is rough", "VASP supplied the band edges' small steps from the k-mesh to the true extrema, and the spin–orbit shift", "in choosing the cells, any more or less N than a stoichiometric face has was priced at whichever end of the semiconductor's range of chemical potentials favours it least", "the search could add or remove outer atoms, so the element that meets the contact needn't be the one that usually ends this face"], "electron_barrier_eV": 0.8, "hole_barrier_eV": 2.35, "hse06_band_gap_eV": 3.15, "interface_energy_J_per_m2": 1.03, "interface_energy_with_no_reservoir_J_per_m2": 1.22, "values_are": "means over the cells", "cells_without_a_result": 0, "barrier_standard_error_eV": 0.27, "barrier_standard_error_is": "from the 0.27 eV by which such a contact's cells usually scatter", "chemical_potentials_against_the_elements_eV": {"Ga": -0.65, "N": -0.65, "La": -1.05, "Zn": -0.21}, "cells": [{"contact_face": "(0001)", "contact_strains_percent": [1.8, 1.8], "area_angstrom2": 26.4, "formula": "Ga27La4N27Zn17", "electron_barrier_eV": 0.8, "hole_barrier_eV": 2.35, "interface_energy_J_per_m2": 1.03, "rough_electron_barrier_at_the_opposite_face_eV": 0.98, "k_mesh": [6, 6, 1], "largest_force_eV_per_angstrom": 0.116, "relaxation_settled": true, "thickest_mixed_layer_angstrom": 0.0, "contact_atoms": 21, "contact_atoms_over_3.6_angstrom_from_the_semiconductors": 15, "structure_from_the_learned_potential": {"lattice_angstrom": [[0.0, 5.523, 0.0], [-4.783, -2.761, 0.0], [2.021, 2.992, 38.143]], "species": ["Zn", "Zn", "Zn", "La", "Zn", "Zn", "N", "N", "N", "Ga", "Ga", "Ga", "N", "N", "N", "Ga", "Ga", "Ga", "N", "N", "N", "Ga", "Ga", "Ga", "N", "N", "N", "Ga", "Ga", "Ga", "N", "N", "N", "Ga", "Ga", "Ga", "N", "N", "N", "Ga", "Ga", "Ga", "N", "N", "N", "Ga", "Ga", "Ga", "Ga", "N", "N", "N", "Ga", "Ga", "Ga", "N", "N", "N", "Ga", "Ga", "La", "Zn", "Zn", "Zn", "Zn", "Zn", "La", "Zn", "Zn", "Zn", "Zn", "Zn", "La", "Zn", "Zn"], "cartesian_positions_angstrom": [[-0.807, 4.147, -14.703], [-0.81, 1.384, -14.703], [-3.198, 2.766, -14.704], [-3.197, 0.007, -12.935], [-4.791, -2.753, -12.702], [-1.604, 2.766, -12.701], [-4.779, -2.761, -10.721], [-1.59, 2.761, -10.72], [-3.186, 0.001, -10.628], [-0.012, 1.832, -10.042], [-1.574, 4.594, -10.043], [-3.184, 1.861, -10.04], [-0.006, 1.836, -8.102], [-3.186, 1.852, -8.102], [-1.583, 4.598, -8.103], [-3.186, 0.001, -7.475], [-4.78, -2.76, -7.448], [-1.592, 2.763, -7.448], [-3.187, 0.0, -5.519], [0.001, 0.0, -5.504], [-1.593, 2.762, -5.504], [0.004, 1.843, -4.866], [-1.595, -0.918, -4.866], [-3.187, 1.839, -4.867], [0.0, 1.841, -2.917], [-1.594, -0.92, -2.917], [-3.188, 1.841, -2.917], [-3.188, 0.0, -2.277], [0.0, 0.0, -2.277], [-1.594, 2.761, -2.277], [-3.188, 0.0, -0.32], [0.0, 0.0, -0.32], [-1.594, 2.761, -0.32], [0.0, 1.841, 0.32], [-1.594, -0.92, 0.32], [-3.188, 1.841, 0.32], [0.0, 1.841, 2.277], [-1.594, -0.92, 2.277], [-3.188, 1.841, 2.277], [-3.188, 0.0, 2.917], [0.0, 0.0, 2.917], [-1.594, 2.761, 2.917], [-3.191, -0.0, 4.882], [-0.004, -0.002, 4.882], [-1.597, 2.76, 4.868], [-0.009, 1.844, 5.5], [-1.597, -0.93, 5.501], [-3.183, 1.845, 5.5], [-1.596, 2.761, 8.147], [-1.599, 4.583, 7.47], [-3.172, 1.849, 7.466], [-0.02, 1.846, 7.468], [-4.783, 2.755, 8.054], [-3.195, 0.003, 8.054], [0.072, 1.775, 10.722], [-4.786, 2.742, 9.989], [-3.208, 0.01, 9.99], [-1.59, 2.763, 10.22], [-3.245, 1.81, 10.764], [-1.615, -0.826, 10.718], [-1.232, 2.966, 13.321], [-4.401, 3.088, 13.011], [-2.705, 0.159, 13.008], [-3.572, -1.131, 15.19], [-1.164, 0.222, 15.19], [-3.59, 1.601, 15.177], [-1.177, 2.996, 17.278], [-4.365, 2.995, 17.274], [-2.768, 0.234, 17.274], [-3.568, -1.146, 19.334], [-1.176, 0.233, 19.334], [-3.567, 1.614, 19.329], [-1.176, 2.996, 21.354], [-4.365, 2.99, 21.403], [-2.772, 0.236, 21.404]]}, "structure_relaxed_in_r2scan": {"lattice_angstrom": [[0.0, 5.523, 0.0], [-4.783, -2.761, 0.0], [2.049, 3.018, 38.2]], "species": ["Zn", "Zn", "Zn", "La", "Zn", "Zn", "N", "N", "N", "Ga", "Ga", "Ga", "N", "N", "N", "Ga", "Ga", "Ga", "N", "N", "N", "Ga", "Ga", "Ga", "N", "N", "N", "Ga", "Ga", "Ga", "N", "N", "N", "Ga", "Ga", "Ga", "N", "N", "N", "Ga", "Ga", "Ga", "N", "N", "N", "Ga", "Ga", "Ga", "Ga", "N", "N", "N", "Ga", "Ga", "Ga", "N", "N", "N", "Ga", "Ga", "La", "Zn", "Zn", "Zn", "Zn", "Zn", "La", "Zn", "Zn", "Zn", "Zn", "Zn", "La", "Zn", "Zn"], "cartesian_positions_angstrom": [[-0.792, 4.148, -14.723], [-0.791, 1.389, -14.713], [-3.185, 2.772, -14.714], [-3.183, 0.009, -12.965], [-4.776, -2.748, -12.686], [-1.592, 2.764, -12.686], [-4.782, -2.759, -10.71], [-1.595, 2.763, -10.71], [-3.188, 0.002, -10.651], [-0.01, 1.837, -10.049], [-1.584, 4.598, -10.049], [-3.189, 1.855, -10.048], [-0.005, 1.839, -8.097], [-3.188, 1.848, -8.097], [-1.588, 4.6, -8.098], [-3.188, 0.001, -7.471], [-4.782, -2.76, -7.454], [-1.593, 2.762, -7.454], [-3.188, 0.0, -5.515], [0.001, 0.001, -5.505], [-1.594, 2.762, -5.505], [0.002, 1.842, -4.869], [-1.595, -0.919, -4.869], [-3.188, 1.84, -4.869], [0.0, 1.841, -2.917], [-1.594, -0.92, -2.917], [-3.188, 1.841, -2.917], [-3.188, 0.0, -2.277], [0.0, 0.0, -2.277], [-1.594, 2.761, -2.277], [-3.188, 0.0, -0.32], [0.0, 0.0, -0.32], [-1.594, 2.761, -0.32], [0.0, 1.841, 0.32], [-1.594, -0.92, 0.32], [-3.188, 1.841, 0.32], [0.0, 1.841, 2.277], [-1.594, -0.92, 2.277], [-3.188, 1.841, 2.277], [-3.188, 0.0, 2.917], [0.0, 0.0, 2.917], [-1.594, 2.761, 2.917], [-3.197, -0.005, 4.876], [-0.009, -0.006, 4.876], [-1.602, 2.756, 4.862], [-0.017, 1.838, 5.502], [-1.605, -0.935, 5.502], [-3.189, 1.84, 5.5], [-1.613, 2.749, 8.148], [-1.617, 4.573, 7.461], [-3.189, 1.838, 7.457], [-0.036, 1.834, 7.46], [-4.8, 2.741, 8.06], [-3.214, -0.008, 8.06], [0.025, 1.747, 10.721], [-4.819, 2.711, 9.988], [-3.247, -0.012, 9.988], [-1.627, 2.739, 10.188], [-3.273, 1.789, 10.773], [-1.66, -0.856, 10.716], [-1.161, 3.006, 13.335], [-4.372, 3.159, 12.998], [-2.632, 0.157, 13.001], [-3.519, -1.094, 15.202], [-1.111, 0.251, 15.203], [-3.536, 1.638, 15.209], [-1.131, 3.027, 17.312], [-4.319, 3.03, 17.303], [-2.721, 0.261, 17.304], [-3.526, -1.119, 19.379], [-1.135, 0.265, 19.368], [-3.526, 1.644, 19.362], [-1.135, 3.025, 21.402], [-4.329, 3.015, 21.444], [-2.724, 0.272, 21.443]]}}], "notes_on_the_results": {"notes": ["the search could add or remove atoms at the chemical potentials given, as if from a reservoir, and the interface energy includes what that gained; had the two crystals been their only source, with pure elements left over, the same cells would give 1.22 J/m², or less if those elements reacted in turn"]}, "run_times": ["structure search with the learned potential PET-MAD (75 atoms): 474 s on 16 vCPUs (AMD EPYC).", "r²SCAN relaxation in our DFT code (75 atoms): 86 s on 16 vCPUs (AMD EPYC).", "r²SCAN single point in our DFT code (75 atoms): 296 s on 16 vCPUs (AMD EPYC)."]}